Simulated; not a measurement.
{"formula": "U3O8(OH)2", "space_group": "P-1", "property": "spin–orbit splittings at the band edges", "method": {"name": "r²SCAN with spin–orbit coupling", "program": "dft", "known_error": "In our tests on 11 semiconductors with no atom heavier than tellurium, r²SCAN's split-off energies were typically 5% under the measured ones (in Carrier and Wei, arXiv:cond-mat/0403409), while its gaps are usually too narrow, and its spin splittings have had only one test against measurement (Sakano et al., arXiv:1205.3005)."}, "notes": ["The bands, and so the gap, were made self-consistent with spin–orbit coupling, with no atom moved.", "The crystal has an inversion, which with time reversal keeps every level twofold, so no band's spins are split.", "Coordinates of k are in the reciprocal axes of the conventional cell.", "The remaining notes are on the crystal's structure and ground state.", "Where empty 5f levels set the gap, that in r²SCAN can be far narrower than a hybrid functional's, and we haven't tested it against measurement.", "With spin–orbit coupling a gap in r²SCAN is usually too narrow, so it needn't be nearer the real one than the gap without."], "caution": "The crystal's structure or ground state is in some doubt; see the notes after the results.", "structure": {"cell": {"a": 5.53, "b": 5.856, "c": 7.463, "alpha": 74.6, "beta": 72.29, "gamma": 73.58}, "sites": [["U", "1a", 0, 0, 0], ["U", "2i", 0.4487, 0.5616, 0.249], ["O", "2i", 0.0994, 0.9324, 0.2277], ["O", "2i", 0.2124, 0.3776, 0.3385], ["O", "2i", 0.3033, 0.6879, 0.9585], ["O", "2i", 0.3048, 0.6795, 0.5474], ["O", "2i", 0.3084, 0.2427, 0.851], ["H", "2i", 0.116, 0.7024, 0.5918]], "relaxed_in": "r²SCAN", "starting_structure": "a calculated one from the Materials Project"}, "values": {"r²SCAN_gap_without_the_coupling_eV": 2.36, "r²SCAN_gap_with_the_coupling_eV": 2.0, "valence_top_at": "Γ", "conduction_bottom_at": "zone-boundary point k = (0, 0.5, 0)", "valence_spin_splitting_meV": 0, "valence_spin_splitting_coefficient_α_eV_Å": 0, "conduction_spin_splitting_meV": 0, "conduction_spin_splitting_coefficient_α_eV_Å": 0}, "ground_state": {"method": "r²SCAN", "program": "dft", "energy_above_hull_meV_per_atom": 0, "magnetic_order": "none"}, "notes_on_the_results": {"notes": ["Without the coupling, the valence edge at the zone-boundary point k = (0.5, 0.5, 0) has three levels within 585 meV. With it, the second pair of levels there lies 312 meV lower than the first, and the third 718 meV lower. The closest fit to one threefold level has a split-off energy of 364 meV. That doesn't count as a value, since levels so far apart may be unrelated, and fit by chance.", "Without the coupling, the conduction edge isn't a threefold level that lies clear of the other bands, so it gets no split-off energy.", "The remaining notes are on the crystal's structure and ground state.", "Only estimates put some other structures of this formula higher, so one may still be lower. They rest on stored DFT results in the DFT code's r²SCAN+rVV10, shifted by a fit to the scale of the DFT code's r²SCAN. Only the shift depends on structures that a learned potential relaxed."]}, "run_times": {"this_property": ["r²SCAN+SOC single point with band energies (15 atoms, 48 k-points, with a search for the band edges over many further k-points): 4.2 min on 16 vCPUs (AMD EPYC)."]}}